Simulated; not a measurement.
{"formula": "Cr2MnPd9", "space_group": "P4/mmm", "property": "plasma frequency and Fermi velocity", "method": {"name": "r²SCAN", "program": "The DFT code and BoltzTraP2 26.3.1", "known_error": "In our tests on 28 metals, its plasma frequencies missed the measured ones by 13% in the median and were mostly too high, most of all in the magnets Fe and FeSn, at 1.7 and 2.6 times the measured."}, "notes": ["BoltzTraP2 interpolated the bands from 2669 irreducible k-points. The sums over the Fermi surface are at 300 K, without spin–orbit coupling. The plasma frequency is Drude's, unscreened. All electrons are taken to have one mean free path λ, which isn't calculated. Correlations that make electrons heavier are left out.", "These are the figures of the magnetic order that is given, and can change much with that order.", "The remaining notes are on the crystal's structure and ground state.", "r²SCAN puts the magnetic metals Cr, Fe and Co too low in energy beside many of their compounds, so one that has been made can seem unstable, most of all where that element is among its competing phases.", "r²SCAN can give a metal moments that are too large, or that the real one lacks, and can choose the wrong order."], "structure": {"cell": {"a": 3.894, "c": 11.694}, "sites": [["Cr", "2g", 0, 0, 0.3345], ["Mn", "1a", 0, 0, 0], ["Pd", "1c", 0.5, 0.5, 0], ["Pd", "2e", 0, 0.5, 0.5], ["Pd", "2h", 0.5, 0.5, 0.334], ["Pd", "4i", 0, 0.5, 0.1677]], "relaxed_in": "r²SCAN", "starting_structure": "a calculated one from the Alexandria database"}, "values": {"plasma_frequency_eV": 3.7, "rms_fermi_velocity_1e5_m_per_s": 2.62, "resistivity_times_mean_free_path_1e-16_ohm_m2": 11.1, "lowest_plasma_frequency_eV": 3.26, "highest_plasma_frequency_eV": 3.9, "resistivity_times_mean_free_path_along_best_axis_1e-16_ohm_m2": 10.2, "resistivity_times_mean_free_path_along_worst_axis_1e-16_ohm_m2": 13.5}, "ground_state": {"method": "r²SCAN", "program": "dft", "energy_above_hull_meV_per_atom": 8, "magnetic_order": "antiferromagnetic"}, "notes_on_the_results": {"notes": ["The plasma frequency is 3.90 eV in the ab plane and 3.26 along c, with a root mean square of 3.70. On their own k-mesh, these sums have 1.13 states per eV and atom at the Fermi level.", "The resistivity times λ is 10.2 × 10⁻¹⁶ Ω m² in the ab plane and 13.5 along c, with a harmonic mean of 11.1."]}, "run_times": {"this_property": ["r²SCAN single point with band energies, 34 runs (24 atoms, 243 k-points, spin-polarised): from 26 s (bands at 30 k-points) to 2.8 min (bands at 160 k-points) on 16 vCPUs (AMD EPYC), summing to 60 min.", "BoltzTraP2, band interpolation and Boltzmann transport, 6 runs (24 atoms): from 4 s (38 bands, 30 irreducible k-points) to 87 s (42 bands, 2,669 irreducible k-points) on 4 vCPUs (AMD EPYC), summing to 2.2 min.", "Together these used 16 vCPU-hours."]}}